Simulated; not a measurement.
{"fragment": "WHOF3", "formula": "WHOF3", "face": "W(110)", "about": "Part of a network of reactions for the thermal atomic layer deposition of W on itself. The slab was cut from the crystal at rev-vdW-DF2's lattice (a = 3.172 Å), and is 6.7 Å thick, with its lowest 50% of atoms held. In rev-vdW-DF2's tests of this slab with Cl, CO and an adatom, a finer k-mesh than the energies' moved an energy of adsorption by up to 0.04 eV (2.1%), a wider cell (where the site was the same) by 0.010 eV (0.5%), and more held layers by 0.02 eV (0.8%), where the percentages are of those energies' mean size.", "method": "Plane-wave PAW DFT. rev-vdW-DF2 made the structures and vibrations, from starts that learned potentials proposed, and r²SCAN+rVV10, optB88-vdW and RPBE are single points on those structures. optB88-vdW is close kin to rev-vdW-DF2, so their agreement shows little, and RPBE has no dispersion, so it binds large fragments too weakly. A star marks what is adsorbed. Each fragment is alone in its cell on a clean face, where a film that grows is crowded and rough. Energies are electronic, with no zero-point energy unless they say so. The slab is W64, with its lowest 32 atoms held, in a cell of 1.14 nm² by 25 Å, with a dipole correction. Its k-mesh is 3×3 for structures and 3×3 for energies, which are extrapolated from a Gaussian smearing of 0.2 eV. Each energy had a search for lower electronic states. rev-vdW-DF2's also tested for a magnet, and the other methods have spin only where it found one. Free molecules and solids were relaxed in rev-vdW-DF2 too, in cells and meshes of their own, and each method has one cutoff for them and the slab. Atoms count as bonded within 1.22 times the sum of their covalent radii plus 0.1 Å, and hollows of different stacking aren't told apart. Wavenumbers are with the slab held still, so by the reduced mass the stretch of a bond to one of its atoms is too low, by up to about half where that atom is much the lighter.", "search": "The learned potential PET-MAD relaxed 112 starts, which were made by docking it at random sites. It then tried 96 changes to the lowest. Another learned potential relaxed 144 more starts. DFT relaxed 5 of the proposed structures.", "known_errors": ["Against 9 binding energies of H, O and small molecules on Ru, Rh and Ir, derived from measurements, the mean absolute error was 0.33 eV (29% of the mean size) in rev-vdW-DF2, 0.49 (43%) in r²SCAN+rVV10, 0.33 (29%) in optB88-vdW and 0.29 (25%) in RPBE. In rev-vdW-DF2, all of them were too strong. RPBE's error is mostly that of NH₃ and two alkanes, which it binds too weakly or not at all. In rev-vdW-DF2, 7 differences between them of over 0.2 eV (0.61 on average) were 25% off, and 100% had the right sign. So rev-vdW-DF2 missed our pass mark (0.2 eV and 25%, with differences under 50% off and 85% right in sign). Trends between faces are barely tested. No measured case had a halogen, a precursor or a large ligand, or was on Mo or a compound.", "In all 26 whole reactions that were checked against tabulated enthalpies (of metal halides, carbonyls and RuO₄), all four methods put the way from the gaseous precursor to the film too far uphill, by a mean 1.6 to 1.9 eV a molecule (47% to 57% of the mean size). Their spread doesn't show this error, and how it's shared among the steps is unknown.", "A random 75 early fragments were searched again, about three times as hard and from another seed. In rev-vdW-DF2 that found a state over 0.1 eV lower (3% of a mean formation energy) in 6 of them, by at most 0.8 eV. The larger ones among them had had about 50 to 65 starts on PET-MAD, where later ones have 112."], "first_starts_that_became_something_else_on_PET-MAD": {"WOF3* + H*": 23, "WHOF2* + F*": 23, "WOF2* + F* + H*": 4, "WHOF* + 2 F*": 3, "others": 2}, "formation_energy_eV": {"reaction": "W(solid) + 3 HF(g) + H2O(g) → WHOF3* + 2 H2(g)", "rev-vdW-DF2": -4.3, "r²SCAN+rVV10": -4.82, "optB88-vdW": -4.65, "RPBE": -3.08, "range": "1.74 eV, 41% of their mean size (0.52 eV without RPBE)", "signs": "agree"}, "in_rev-vdW-DF2": {"bonded": "W to 4 W; F to 1 W; H to 1 W; O to 3 W", "bonds_to_the_slab_Å": {"W1–W(s)": [2.6, 2.81, 3.04, 3.08], "F4–W(s)": [2.25], "H5–W(s)": [1.87], "O6–W(s)": [2.13, 2.13, 2.14]}, "own_bonds_Å": {"W1–F2": 1.9, "W1–F3": 1.91, "W1–F4": 1.99, "W1–H5": 1.84, "W1–O6": 2.2}, "bader_charge_e": -1.58, "bader_charges_e": {"W1": 1.85, "F2": -0.62, "F3": -0.63, "F4": -0.68, "H5": -0.39, "O6": -1.13}, "work_function_eV": {"clean": 5.02, "with_it": 5.53}, "d_band_centre_of_the_bonded_atoms_when_clean_eV": 0.0, "largest_move_of_a_slab_atom_Å": 0.11, "wavenumbers_cm-1": "61 78 93 117 132 163 193 195 296 331 352 468 478 578 590 605 1363 1439", "poses_and_their_eV_above_it_on_the_structures_mesh": [["W to 4 W; F to 1 W; H to 1 W; O to 3 W", 0.0], ["W to 4 W; F to 1 W (×2); H to 1 W; O to 3 W", 0.05]], "structure_Å": "W1 0.00 0.00 2.15; F2 1.18 0.93 3.32; F3 -1.56 0.45 3.15; F4 1.42 -1.39 2.34; H5 -1.00 -1.53 1.91; O6 -0.51 1.98 1.34; W(s) -1.10 -1.50 0.05; W(s) -2.01 1.10 0.09; W(s) 1.68 -1.51 0.11; W(s) 0.84 1.10 -0.05; W(s) -0.19 3.66 0.08"}, "doubts": ["Some of these results are doubtful; see the notes after them."], "notes_on_the_results": {"doubts": ["In DFT 3 of its 5 starts didn't stay whole, and the lowest of those became WOF3* + H*, so this minimum may be a high and short-lived one, whose energy is no guide to how strongly the face binds it."]}, "run_times": ["a search for a fragment's poses with the learned potential PET-MAD (70 atoms): 515 s on 16 vCPUs (AMD EPYC).", "relaxations with a learned potential, and not DFT (70 atoms): 17 s on one shared H100.", "rev-vdW-DF2 relaxation of a slab, 6 runs (64 to 70 atoms): 78 to 1,566 s each on 16 vCPUs (AMD EPYC, Intel Xeon).", "rev-vdW-DF2 single point on a slab, with a search for lower electronic states, 4 runs (64 to 70 atoms): 122 to 511 s each on 16 vCPUs (AMD EPYC, Intel Xeon).", "r²SCAN+rVV10 single point on a slab, with a search for lower electronic states, 2 runs (64 to 70 atoms): 151 to 221 s each on 16 vCPUs (AMD EPYC).", "optB88-vdW single point on a slab, with a search for lower electronic states, 2 runs (64 to 70 atoms): 45 to 79 s each on 16 vCPUs (AMD EPYC, Intel Xeon).", "RPBE single point on a slab, with a search for lower electronic states, 2 runs (64 to 70 atoms): 29 to 44 s each on 16 vCPUs (AMD EPYC).", "rev-vdW-DF2 force constants of an adsorbate by finite differences in the DFT code (70 atoms): 752 s on 16 vCPUs (AMD EPYC)."]}